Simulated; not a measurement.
{"formula": "NaCu(IO3)3", "space_group": "P-1", "property": "electric field gradients and quadrupole couplings", "method": {"name": "r²SCAN", "program": "dft", "known_error": "In our tests on 74 crystals, none a known magnet or with a U, 83 quadrupole couplings lay typically 10% from the measured ones, but small ones can be far off, and in four salts with nearly degenerate d orbitals Fe's Mössbauer splittings were mostly 1.6 to 3 times too large."}, "notes": ["The gradients are for atoms at rest. Vzz is the tensor's principal value of largest size. A coupling is the size of eQVzz/h, for the isotope's tabulated quadrupole moment Q (Stone, IAEA, INDC(NDS)-0833, 2021). A site's number counts its element's sites in the structure's order.", "Spin–orbit coupling is left out, which can move the gradients at and beside I. In our tests it moved some heavy elements' by next to nothing, and Bi's in Bi₂Se₃ by over half.", "The gradients are those of the magnetic state, whose order, uneven filling of the orbitals or slight distortion can give a site a gradient or an asymmetry that the structure's symmetry forbids. Where it makes a site's atoms differ, the largest is given. An NQR line leaves out the hyperfine field of that order, which would split it.", "The remaining notes are on the crystal's structure and ground state.", "r²SCAN can choose the wrong magnetic order, or give one to a crystal that really has none."], "caution": "Some of these results are doubtful; see the notes after them.", "values": {"sites": {"Na": {"Vzz_1e21_V_per_m2": 0.5, "asymmetry": 0.97, "isotope": "23Na", "quadrupole_coupling_size_MHz": 1.26, "highest_NQR_line_MHz": 0.719}, "Cu1": {"Vzz_1e21_V_per_m2": -17.0, "asymmetry": 0.19, "Vzz_axis": "at 89° to its shortest bond (to O)", "isotope": "63Cu", "quadrupole_coupling_size_MHz": 90.5, "highest_NQR_line_MHz": 45.5}, "Cu2": {"Vzz_1e21_V_per_m2": -15.7, "asymmetry": 0.26, "Vzz_axis": "at 84° to its shortest bond (to O)", "isotope": "63Cu", "quadrupole_coupling_size_MHz": 83.3, "highest_NQR_line_MHz": 42.1}, "I1": {"Vzz_1e21_V_per_m2": -52.6, "asymmetry": 0.03, "isotope": "127I", "quadrupole_coupling_size_MHz": 876, "highest_NQR_line_MHz": 263}, "I2": {"Vzz_1e21_V_per_m2": -53.9, "asymmetry": 0.16, "isotope": "127I", "quadrupole_coupling_size_MHz": 897, "highest_NQR_line_MHz": 268}, "I3": {"Vzz_1e21_V_per_m2": -54.0, "asymmetry": 0.21, "isotope": "127I", "quadrupole_coupling_size_MHz": 898, "highest_NQR_line_MHz": 267}, "O1": {"Vzz_1e21_V_per_m2": 13.7, "asymmetry": 0.12, "isotope": "17O", "quadrupole_coupling_size_MHz": 8.46, "highest_NQR_line_MHz": 2.53}, "O2": {"Vzz_1e21_V_per_m2": 13.5, "asymmetry": 0.22, "isotope": "17O", "quadrupole_coupling_size_MHz": 8.36, "highest_NQR_line_MHz": 2.49}, "O3": {"Vzz_1e21_V_per_m2": 14.2, "asymmetry": 0.5, "isotope": "17O", "quadrupole_coupling_size_MHz": 8.82, "highest_NQR_line_MHz": 2.53}, "O4": {"Vzz_1e21_V_per_m2": 14.2, "asymmetry": 0.14, "isotope": "17O", "quadrupole_coupling_size_MHz": 8.79, "highest_NQR_line_MHz": 2.63}, "O5": {"Vzz_1e21_V_per_m2": 14.0, "asymmetry": 0.37, "isotope": "17O", "quadrupole_coupling_size_MHz": 8.65, "highest_NQR_line_MHz": 2.53}, "O6": {"Vzz_1e21_V_per_m2": 13.2, "asymmetry": 0.43, "isotope": "17O", "quadrupole_coupling_size_MHz": 8.16, "highest_NQR_line_MHz": 2.37}, "O7": {"Vzz_1e21_V_per_m2": 16.3, "asymmetry": 0.13, "isotope": "17O", "quadrupole_coupling_size_MHz": 10.1, "highest_NQR_line_MHz": 3.02}, "O8": {"Vzz_1e21_V_per_m2": 14.4, "asymmetry": 0.15, "isotope": "17O", "quadrupole_coupling_size_MHz": 8.91, "highest_NQR_line_MHz": 2.66}, "O9": {"Vzz_1e21_V_per_m2": 14.7, "asymmetry": 0.25, "isotope": "17O", "quadrupole_coupling_size_MHz": 9.1, "highest_NQR_line_MHz": 2.7}}}, "structure": {"cell": {"a": 7.288, "b": 7.725, "c": 8.234, "alpha": 70.19, "beta": 73.09, "gamma": 81.11}, "sites": [["Na", "2i", 0.306, 0.2078, 0.137], ["Cu", "1a", 0, 0, 0], ["Cu", "1b", 0, 0, 0.5], ["I", "2i", 0.2341, 0.6372, 0.7945], ["I", "2i", 0.267, 0.7305, 0.2386], ["I", "2i", 0.2995, 0.2173, 0.5934], ["O", "2i", 0.0554, 0.8303, 0.7941], ["O", "2i", 0.0983, 0.2116, 0.7914], ["O", "2i", 0.1542, 0.1998, 0.4511], ["O", "2i", 0.2232, 0.5416, 0.0307], ["O", "2i", 0.241, 0.8637, 0.3942], ["O", "2i", 0.2523, 0.935, 0.0449], ["O", "2i", 0.3033, 0.4624, 0.5116], ["O", "2i", 0.4507, 0.7644, 0.7123], ["O", "2i", 0.4733, 0.2934, 0.8215]], "relaxed_in": "r²SCAN", "starting_structure": "a calculated one from the Materials Project"}, "ground_state": {"method": "r²SCAN", "program": "dft", "energy_above_hull_meV_per_atom": 0, "magnetic_order": "ferrimagnetic"}, "notes_on_the_results": {"notes": ["By Löwdin's projections, Cu1's d orbitals hold 9.25 electrons, and dxy + dx²−y² − (dxz + dyz)/2 − dz² is −0.64, with z along the axis of Vzz; Cu2's d orbitals hold 9.25 electrons, and dxy + dx²−y² − (dxz + dyz)/2 − dz² is −0.63, with z along the axis of Vzz. These counts move charge from anions to cations, so they compare only between sites with like neighbours, and to about 0.03 electron. A positive imbalance makes Vzz more positive, but uneven p orbitals, which aren't counted, often outweigh it.", "Where the asymmetry is near 1, Vzz's sign and axis say little.", "The remaining notes are on the crystal's structure and ground state.", "Its opposed Cu moments are equal, as in an antiferromagnet, and it counts as ferrimagnetic only because no symmetry relates their sites.", "Without a U, the gap in r²SCAN of a compound with moments on an open d shell can be several times too narrow."]}, "run_times": {"this_property": ["r²SCAN single point with electric field gradients (28 atoms, 96 k-points, spin-polarised): 82 s on 16 vCPUs (AMD EPYC).", "r²SCAN single point (28 atoms, 96 k-points, spin-polarised): 1.9 min on 16 vCPUs (AMD EPYC).", "Together these used 53 vCPU-minutes."]}}